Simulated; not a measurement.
{"formula": "RbCrP2S7", "space_group": "C2", "property": "effective masses", "method": {"name": "r²SCAN without spin–orbit coupling or phonons, as the bare bands' conductivity masses, averaged over each edge's carriers at 300 K", "program": "The DFT code and BoltzTraP2 26.3.1"}, "notes": ["A carrier's mass is the harmonic mean over directions.", "The distance to the next band is the least at one k-point, among the states within 0.1 eV of the edge.", "The moments are held in their order, which a real crystal may have lost at 300 K. Another order, even of nearly the same energy, can halve or double a heavy mass.", "The remaining notes are on the crystal's structure and ground state.", "r²SCAN can choose the wrong magnetic order, or give one to a crystal that really has none."], "caution": "Some of these results are doubtful; see the notes after them.", "structure": {"cell": {"a": 8.606, "b": 9.685, "c": 6.596, "beta": 96.92}, "sites": [["Rb", "2a", 0, 0, 0], ["Cr", "2b", 0, 0.4004, 0.5], ["P", "4c", 0.2017, 0.7469, 0.5755], ["S", "2b", 0, 0.8754, 0.5], ["S", "4c", 0.1445, 0.5731, 0.717], ["S", "4c", 0.1631, 0.3714, 0.2289], ["S", "4c", 0.1797, 0.2306, 0.6698]], "relaxed_in": "r²SCAN", "starting_structure": "a calculated one from the Open Quantum Materials Database"}, "values": {"electron_mass_mₑ": 4.6, "electron_masses_by_direction_mₑ": {"along b": 1.7, "at 12° from the normal to the ab plane": 25, "at 12° from a": 50}, "electron_density_of_states_mass_mₑ": 7.5, "effective_density_of_conduction_states_at_300_K_per_cm3": 5.1e+20, "distance_to_the_next_conduction_band_of_its_spin_eV": 0.04, "hole_mass_mₑ": 5.0, "hole_masses_by_direction_mₑ": {"at 13° from [101]": 2.7, "at 20° from c": 6.2, "along b": 16}, "hole_density_of_states_mass_mₑ": 4.4, "effective_density_of_valence_states_at_300_K_per_cm3": 2.3e+20, "distance_to_the_next_valence_band_of_its_spin_eV": 0.05}, "ground_state": {"method": "r²SCAN", "program": "dft", "energy_above_hull_meV_per_atom": 0, "magnetic_order": "antiferromagnetic"}, "notes_on_the_results": {"notes": ["The magnetic cell is twice as large as the crystal's primitive cell. That folds the bands, so the next band can be the same one, brought from another wavevector.", "The remaining notes are on the crystal's structure and ground state.", "Without a U, the gap in r²SCAN of a compound with moments on an open d shell can be several times too narrow."], "on_the_method": {"known_error": "We have no test on magnets or on bands as narrow as its electrons' and holes', whose masses depend strongly on the functional, and whose real carriers often hop as small polarons."}}, "run_times": {"this_property": ["r²SCAN single point with band energies, 6 runs (22 atoms, 72 k-points, spin-polarised): from 24 s (bands at 1 k-point) to 3.1 min (bands at 320 k-points) on 16 vCPUs (Intel Xeon), summing to 11 min.", "BoltzTraP2, band interpolation and Boltzmann transport (22 atoms, 16 bands, 484 irreducible k-points): 5 s on 4 vCPUs (Intel Xeon).", "Together these used 2.9 vCPU-hours."]}}